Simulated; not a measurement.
{"formula": "Ba3Ti4O9", "space_group": "C2", "property": "Bader charges", "method": {"name": "r²SCAN+U (U = 1.4 eV on Ti), with Bader's analysis of the density", "program": "our DFT code", "known_error": "In our tests on over 100 crystals, our DFT code's and VASP's mean charges of an element differed by 0.01 e in the median, and by about 0.3 e at most, in perchlorates, where our DFT code's match a calculation with all the electrons."}, "notes": ["Sites are numbered by element in the order of the structure's list, and are given only where an element's atoms differ by 0.05 e or more.", "A Bader charge is not an oxidation state: in a salt it's usually smaller, and in an alloy it also counts how the atoms share the space.", "Our own script averages the atoms' charges, and gives any maximum of the density on a bond between two like atoms of a non-metal or metalloid to those atoms.", "The remaining notes are on the crystal's structure and ground state.", "r²SCAN+U can choose the wrong magnetic order, or give one to a crystal that really has none.", "A U can give moments to a compound with one d electron that really has none, as it does the metal SrVO₃, and VO₂, whose ions really pair.", "With a U, an order of the d orbitals can distort a crystal far more than it really does."], "caution": "The crystal's structure or ground state is in some doubt; see the notes after the results.", "structure": {"cell": {"a": 9.868, "b": 5.655, "c": 8.401, "beta": 112.56}, "sites": [["Ba", "2a", 0, 0, 0], ["Ba", "4c", 0.0742, 0.5043, 0.731], ["Ti", "4c", 0.1588, 0.0116, 0.4824], ["Ti", "4c", 0.2198, 0.5019, 0.1551], ["O", "2a", 0, 0.5063, 0], ["O", "4c", 0.0576, 0.0009, 0.6664], ["O", "4c", 0.1999, 0.7495, 0.3267], ["O", "4c", 0.2056, 0.2644, 0.3409], ["O", "4c", 0.2495, 0.7617, 0.9952]], "relaxed_in": "r²SCAN+U (U = 1.4 eV on Ti)", "starting_structure": "a calculated one from the Open Quantum Materials Database"}, "values": {"mean_charges_e": {"Ba": 1.52, "Ti": 2.0, "O": -1.4}, "charges_of_unlike_sites_e": {"Ba1": 1.57, "Ba2": 1.49}, "mean_basin_volumes_Å3": {"Ba": 22.2, "Ti": 8.4, "O": 12.9}}, "ground_state": {"method": "r²SCAN+U", "program": "our DFT code", "energy_above_hull_meV_per_atom": 57, "magnetic_order": "antiferromagnetic"}, "notes_on_the_results": {"notes": ["The remaining notes are on the crystal's structure and ground state.", "The crystal's relaxation began in space group R-3m with 16 atoms in the primitive cell, and didn't keep that symmetry.", "The lowest calculated mixture of competing phases rests on the fitted energy of Ti, with which that metal's compounds are usually off by 0.1 eV for each of its atoms, and seldom by over 0.3. Alloys and other metal-rich compounds of Ti are left out in r²SCAN+U, and one of them might lower the mixture."]}, "run_times": {"this_property": ["Our DFT code, r²SCAN+U single point with Bader charges (32 atoms, 120 k-points, spin-polarised): 3.5 min on 16 vCPUs (AMD EPYC)."]}}